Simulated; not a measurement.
{"formula": "Ag3NbTe2Se2", "space_group": "Cmm2", "property": "lattice thermal conductivity", "of": {"temperature_K": 300}, "method": {"name": "the phonons' Boltzmann equation with three-phonon, four-phonon and isotope scattering, and wave-like tunnelling between branches, on forces from r²SCAN+rVV10", "program": "The DFT code, phono3py 4.13 and FourPhonon 1.3, with our own scripts for the force constants", "known_error": "In our test of r²SCAN near 300 K on 44 crystals that are bonded in three dimensions, it lay typically 13% above single crystals' measured values and 50% above polycrystals', and one in ten was off by a factor of 2."}, "notes": ["Te and Se are ordered here on sites with like surroundings, over which a real sample may mix them at random. The conductivity is the ordered model's. Scattering by disorder is left out, so the disordered alloy's may be several times lower, above all where it mixes unlike masses.", "The conductivity is a mean over directions, for the perfect lattice as it is at 0 K, whether or not that survives to this temperature.", "The force constants were fitted to the forces in 178 randomly displaced supercells, with Born charges found by perturbation theory with r²SCAN.", "The strongest bonds set the cubic forces' share, which says little of a loosely held atom.", "The carriers' medians are weighted by the heat that each mode carries, and that of the free path needn't be the product of the other two. These medians follow whichever modes still carry the heat, so more scattering can raise them.", "Branches are counted from the lowest at each wavevector.", "The phonons' mesh has 1,386 wavevectors, and a listed mode's share of the heat is that of all its equivalent wavevectors together. The modes nearest Γ also stand for the longer waves that the mesh misses, so their shares, and those of the lowest frequencies, depend on the mesh. The four-phonon rates are sampled at random, so the lifetime and share of a mode that is scattered mostly that way can be far off.", "Tunnelling between branches is in the conductivity, and is left out of the shares of the heat and of the medians.", "An element's sites are numbered in the order in which the structure lists them.", "Wavevectors q are in the reciprocal axes of the conventional cell.", "The values leave out spin–orbit coupling.", "The remaining notes are on the crystal's structure and ground state.", "r²SCAN+rVV10 puts Cu's and Ag's filled d levels too high, so such a compound's gap is typically 0.6 to 1.1 eV too narrow, and can close."], "structure": {"cell": {"a": 8.57, "b": 9.068, "c": 6.213}, "sites": [["Ag", "2a", 0, 0, 0], ["Ag", "4c", 0.25, 0.25, 0.4936], ["Nb", "2a", 0, 0, 0.499], ["Te", "4d", 0.2607, 0, 0.2481], ["Se", "4e", 0, 0.2218, 0.7291]], "relaxed_in": "r²SCAN+rVV10", "starting_structure": "a calculated one, made by putting other elements into a structure from the Materials Project or the Crystallography Open Database and relaxing it with the learned potential PET-OMat"}, "values": {"conductivity_W_per_m_K": 2.0, "conductivity_by_axis_W_per_m_K": {"a": 1.9, "b": 2.0, "c": 2.0}, "isotopically_pure_conductivity_W_per_m_K": 2.0, "conductivity_in_100_nm_grains_W_per_m_K": 1.1, "conductivity_by_axis_within_one_100_nm_grain_W_per_m_K": {"a": 1.1, "b": 1.2, "c": 1.2}, "frequency_below_which_heat_is_carried_in_100_nm_grains_cm-1": {"50%": 25, "90%": 51}, "percent_of_heat_by_the_lowest_three_branches_in_100_nm_grains": 68, "lattice_thermal_diffusivity_mm2_per_s": 1.5, "isochoric_heat_capacity_MJ_per_m3_K": 1.32, "heat_carriers": {"median_free_path_nm": 68, "median_speed_km_per_s": 1.2, "median_lifetime_ps": 46, "percent_of_heat_capacity_that_carries_half_the_heat": 0.76}, "frequency_below_which_heat_is_carried_cm-1": {"50%": 19, "90%": 46}, "percent_of_heat_by_frequency_cm-1": {"0 to 10": 13, "10 to 20": 40, "20 to 30": 23, "30 to 40": 7, "40 to 50": 10, "50 to 60": 3, "over 60": 4}, "percent_of_heat_by_branch": {"1": 32, "2": 26, "3": 22, "4": 4, "5": 6, "6": 6, "7 to 24": 4}, "modes_that_carry_the_most_heat": [{"branch": 3, "at": "q = (0, 1/7, 0)", "equivalent_wavevectors": 2, "frequency_cm-1": 14, "speed_km_per_s": 2.6, "lifetime_ps": 140, "percent_of_heat": 2.5}, {"branch": 3, "at": "q = (0, 1/7, 1/11)", "equivalent_wavevectors": 4, "frequency_cm-1": 18, "speed_km_per_s": 2.4, "lifetime_ps": 96, "percent_of_heat": 2.3}, {"branch": 3, "at": "q = (1/9, 0, 0)", "equivalent_wavevectors": 2, "frequency_cm-1": 12, "speed_km_per_s": 2.6, "lifetime_ps": 150, "percent_of_heat": 2.1}, {"branch": 3, "at": "q = (0, 0, 1/11)", "equivalent_wavevectors": 2, "frequency_cm-1": 14, "speed_km_per_s": 2.8, "lifetime_ps": 110, "percent_of_heat": 2.0}, {"branch": 1, "at": "q = (1/9, 1/7, 1/11)", "equivalent_wavevectors": 8, "frequency_cm-1": 11, "speed_km_per_s": 1.2, "lifetime_ps": 180, "percent_of_heat": 1.9}, {"branch": 3, "at": "q = (1/9, 0, 1/11)", "equivalent_wavevectors": 4, "frequency_cm-1": 16, "speed_km_per_s": 2.4, "lifetime_ps": 81, "percent_of_heat": 1.9}, {"branch": 1, "at": "q = (0, 1/7, 0)", "equivalent_wavevectors": 2, "frequency_cm-1": 6, "speed_km_per_s": 1.1, "lifetime_ps": 500, "percent_of_heat": 1.8}, {"branch": 3, "at": "q = (1/9, 1/7, 1/11)", "equivalent_wavevectors": 8, "frequency_cm-1": 21, "speed_km_per_s": 2.4, "lifetime_ps": 39, "percent_of_heat": 1.7}], "heat_capacity_weighted_anharmonic_linewidth_percent_of_frequency": 2.7, "cubic_forces_at_classical_thermal_displacements_percent_of_harmonic": 21, "four_phonon_percent_of_heat_carrying_phonons_scattering": 30, "tunnelling_percent_of_conductivity": 2}, "ground_state": {"method": "r²SCAN+rVV10", "program": "dft", "energy_above_hull_meV_per_atom": 75, "magnetic_order": "none"}, "notes_on_the_results": {"notes": ["The conductivity would be 48% higher without four-phonon scattering, and 1% lower in the relaxation-time approximation.", "Our own correction for the longest sound waves, which phono3py's mesh samples poorly, gives 12% of the conductivity.", "The grains' walls are taken to scatter every phonon. The conductivity in grains includes 0.05 W/(m K) of tunnelling, which was calculated again with the walls' scattering added to the modes' widths. The values by axis within one grain include tunnelling.", "By the fitted force constants, the lowest optical mode at Γ is 34 cm⁻¹, with 57% of its kinetic energy on Ag (32% on Ag2 and 25% on Ag1) and 35% on Te; and the lowest mode of the waves that double the cell, at q = (0, 0, 1/2), is 17 cm⁻¹, moving the atoms mostly along a, with 45% of its kinetic energy on Ag (44% on Ag2), 26% on Se and 20% on Te. Under 40 cm⁻¹ the fit can be off by tens of cm⁻¹, and can hide a weak instability. A mode can be low because its atoms are heavy, so these shares needn't show which atom is held most loosely.", "A separate calculation of its harmonic spectrum, by frozen waves, found no imaginary mode at its own wavevectors."]}, "run_times": {"this_property": ["Drawing of randomly displaced supercells: 2 s on 4 vCPUs (AMD EPYC).", "r²SCAN+rVV10 single point, 156 runs: from 9 s (32 atoms, 2×2×2 k-mesh) to 29 s (40 atoms, 18 k-points) on 16 vCPUs, summing to 35 min.", "r²SCAN+rVV10 single point, 26 runs (24 atoms): from 18 s (2×2×2 k-mesh) to 27 s (9 k-points) on 4 vCPUs (AMD EPYC), summing to 9.5 min.", "r²SCAN DFPT permittivity and Born charges with their ground state (8 atoms, 72 k-points, further k-points of its own for the field's response): 80 s on 4 vCPUs (Intel Xeon Platinum 8488C).", "phono3py and FourPhonon, phonon Boltzmann transport with three-phonon scattering and randomly sampled four-phonon processes, after a fit of force constants to given forces (8 atoms, 1,386 three-phonon q-points): 3.5 min on 16 vCPUs (AMD EPYC).", "Together these used 11 vCPU-hours."]}}